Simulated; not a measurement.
{"formula": "Sr2SiO4", "space_group": "P2_1/c", "property": "self-trapping of a carrier as a small polaron", "of": {"carrier": "electron"}, "method": {"name": "r²SCAN supercell at one k-point, searched from several distortions in PBEsol, with the carrier's self-interaction avoided by taking its energy from an orbital of the distorted, neutral cell and its forces from a run with a twentieth of it, and corrected for the cell's size", "program": "VASP 6.6.1, with our DFT code for the permittivities, and pydefect 0.10.1 for the correction", "known_error": "In 34 cases in oxides and halides, of which only three were free holes, it agreed with measurement on whether a carrier traps itself."}, "notes": ["The remaining notes are on the crystal's structure and ground state.", "The gap in r²SCAN is typically 20 to 30% too narrow, by our tests."], "caution": "Some of these results are doubtful; see the notes after them.", "structure": {"cell": {"a": 5.672, "b": 7.089, "c": 11.007, "beta": 117.84}, "sites": [["Sr", "4e", 0.0296, 0.0004, 0.3026], ["Sr", "4e", 0.3135, 0.1579, 0.0767], ["Si", "4e", 0.3394, 0.7212, 0.0812], ["O", "4e", 0.155, 0.6773, 0.6411], ["O", "4e", 0.2428, 0.6817, 0.4291], ["O", "4e", 0.2908, 0.0042, 0.5699], ["O", "4e", 0.3459, 0.2307, 0.8222]], "relaxed_in": "r²SCAN", "starting_structure": "a calculated one from the Materials Project"}, "values": {"trapping_energy_eV": null}, "ground_state": {"method": "r²SCAN", "program": "our DFT code", "energy_above_hull_meV_per_atom": 0, "magnetic_order": "none"}, "notes_on_the_results": {"notes": ["The supercell has 112 atoms, and its images lie 12.1 Å apart. In that cell, at one mean-value k-point, away from Γ, VASP relaxed three starting distortions with PBEsol, and then with r²SCAN the lowest that stayed localised. In r²SCAN, at that k-point, the undistorted cell's lowest empty orbital is 53% on Sr and 42% on O, counting only what lies within spheres about the atoms, which would miss much of it if it is s-like. The electron's level is the energy of the lowest empty orbital of the distorted, neutral cell.", "The numbers below aren't settled, and the electron may not be trapped at all, since it is spread over many atoms, and bound only by the correction for the cell's size.", "The electron traps itself, and gains 0.23 eV over a free one at the conduction-band bottom. Its level lies 2.43 eV below that edge, and the distortion costs 2.20 eV of that. But little of this electron lies on any one atom. Beside defects, such electrons came out up to 1 eV deeper than in HSE06, so it may really be free.", "19% of its orbital is on one Sr, with 46% in all on three O, 17% on one Si and 7% on another Sr nearby. The first Sr's 9 bonds to O, of 2.40 to 3.24 Å, change by between −0.03 and +0.26 Å.", "These energies already include pydefect's correction for the cell's small size, mostly for the ions' polarisation beyond it. It lowers the electron's energy by 0.42 eV and deepens its level by 0.84 eV, but those parts depend on the supercell, and only the totals belong to the crystal. The correction uses a high-frequency permittivity of 3.0 to 3.1 by axis, and a static permittivity of 9.8 to 14.8 by axis.", "Hopping barrier: not settled, since at a hop's midpoint the carrier spreads too far for this cell to show whether it is still bound."]}, "run_times": {"this_property": ["Our DFT code, r²SCAN single point (28 atoms, 24 k-points): 17 s on 4 vCPUs (AMD EPYC).", "Our DFT code, r²SCAN DFPT Γ-point phonons, permittivity and Born charges with their ground state (28 atoms, 24 k-points, further k-points of its own for the field's response): 69 s on 16 vCPUs (AMD EPYC).", "pydefect, finite-size charge corrections, 4 runs: 2 to 4 s each on 4 vCPUs, summing to 12 s."]}}